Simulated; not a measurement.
{"formula": "Rb3GaSe3", "space_group": "C2/m", "property": "spin–orbit splittings at the band edges", "method": {"name": "r²SCAN with spin–orbit coupling", "program": "dft", "known_error": "In our tests on 11 semiconductors with no atom heavier than tellurium, r²SCAN's split-off energies were typically 5% under the measured ones (in Carrier and Wei, arXiv:cond-mat/0403409), while its gaps are usually too narrow, and its spin splittings have had only one test against measurement (Sakano et al., arXiv:1205.3005)."}, "notes": ["The bands, and so the gap, were made self-consistent with spin–orbit coupling, with no atom moved.", "The crystal has an inversion, which with time reversal keeps every level twofold, so no band's spins are split.", "Coordinates of k are in the reciprocal axes of the conventional cell.", "The remaining notes are on the crystal's structure and ground state.", "The gap in r²SCAN+rVV10 is typically 20 to 30% too narrow, by our tests."], "structure": {"cell": {"a": 9.13, "b": 13.526, "c": 8.048, "beta": 102.56}, "sites": [["Rb", "4g", 0, 0.1756, 0], ["Rb", "4h", 0, 0.2483, 0.5], ["Rb", "4i", 0.3911, 0, 0.1495], ["Ga", "4i", 0.1666, 0, 0.6519], ["Se", "4i", 0.1033, 0, 0.3354], ["Se", "8j", 0.2088, 0.3552, 0.2236]], "relaxed_in": "r²SCAN+rVV10", "starting_structure": "a calculated one, made by putting other elements into a structure from the Materials Project or the Crystallography Open Database and relaxing it with the learned potential PET-OMat"}, "values": {"r²SCAN_gap_without_the_coupling_eV": 2.6, "r²SCAN_gap_with_the_coupling_eV": 2.57, "valence_top_at": "zone-boundary point k = (0, 1, 0)", "conduction_bottom_at": "Γ", "valence_spin_splitting_meV": 0, "valence_spin_splitting_coefficient_α_eV_Å": 0, "conduction_spin_splitting_meV": 0, "conduction_spin_splitting_coefficient_α_eV_Å": 0}, "ground_state": {"method": "r²SCAN+rVV10", "program": "dft", "energy_above_hull_meV_per_atom": 7, "magnetic_order": "none"}, "notes_on_the_results": {"notes": ["Without the coupling, neither edge is a threefold level that lies clear of the other bands, so no split-off energy is given.", "The remaining notes are on the crystal's structure and ground state.", "The crystal lies 7 meV per atom above another structure of this formula, one built by analogy with a form of K₃GaSe₃, in space group P2_1/c."]}, "run_times": {"this_property": ["r²SCAN single point (14 atoms, 3×3×3 k-mesh): 13 s on 4 vCPUs (Intel Xeon).", "r²SCAN single point (14 atoms, 96 k-points): 11 s on 16 vCPUs (Intel Xeon).", "r²SCAN single point with band energies (14 atoms, 3×3×3 k-mesh, bands at 75 k-points): 18 s on 16 vCPUs (Intel Xeon).", "r²SCAN single point with band energies (14 atoms, 3×3×3 k-mesh, bands at 20 k-points): 23 s on 4 vCPUs (Intel Xeon).", "r²SCAN+SOC single point with band energies (14 atoms, 3×3×3 k-mesh, with a search for the band edges over many further k-points): 26 s on 16 vCPUs (Intel Xeon).", "Together these used 17 vCPU-minutes."]}}